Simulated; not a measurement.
{"formula": "Li2MnGeCl6", "space_group": "R3", "property": "refractive index and optical absorption", "method": {"name": "r²SCAN+U by independent particles, moved to HSE06's gap, without excitons, local fields, phonons or spin–orbit coupling", "program": "dft", "known_error": "We have no test on magnets, and in our tests on 54 other crystals with direct gaps over 1.2 eV, it missed the refractive index measured below the gap by 3% on average."}, "notes": ["In a magnet one shift for all transitions is crude, and those within an ion's own shell, which colour many such crystals, are missing.", "The onsets share the error of HSE06's gap. We have no test on such salts of divalent manganese, and in our tests on ten ionic halides without moments, to which it gave 4 to 6 eV, HSE06 was 1.1 to 2.6 eV narrower than the measured band gap.", "The remaining notes are on the crystal's structure and ground state.", "In our tests on five chlorides and bromides, the gap in r²SCAN with a U was up to 1.5 eV too narrow.", "r²SCAN+U can choose the wrong magnetic order, or give one to a crystal that really has none."], "caution": "Some of these results are doubtful; see the notes after them.", "structure": {"cell": {"a": 6.452, "c": 17.791}, "sites": [["Li", "3a", 0, 0, 0], ["Li", "3a", 0, 0, 0.4974], ["Mn", "3a", 0, 0, 0.6919], ["Ge", "3a", 0, 0, 0.1932], ["Cl", "9b", 0.0136, 0.6994, 0.5986], ["Cl", "9b", 0.012, 0.3452, 0.7618]], "relaxed_in": "r²SCAN+U (U = 1.7 eV on Mn)", "starting_structure": "a calculated one from the Alexandria database"}, "values": {"refractive_index_at_long_wavelengths": 1.94, "electronic_permittivity": 3.78, "refractive_index_at_589_nm": 2.0, "birefringence_at_long_wavelengths": 0.003, "birefringence_at_589_nm": 0.001, "abbe_number": 22, "onset_of_direct_absorption_at_1_per_μm_eV": 4.59, "onset_above_band_gap_eV": 0.15, "onset_of_direct_absorption_at_10_per_μm_eV": 4.64, "direct_absorption_at_589_nm_per_μm": 0, "efficiency_of_an_ideal_solar_cell_0.5_μm_thick_by_direct_absorption_percent": 0.0}, "ground_state": {"method": "r²SCAN+U", "program": "dft", "energy_above_hull_meV_per_atom": 48, "magnetic_order": "antiferromagnetic"}, "notes_on_the_results": {"notes": ["Every transition is moved up by 0.68 eV, which makes the least direct gap 4.59 eV, as in HSE06. The band gap in HSE06 is 4.43 eV, and without phonons nothing is absorbed between the two.", "The transition across r²SCAN+U's least direct gap is weak: its Kane energy 2|p|²/m is 0.49 eV, as a mean over polarisations (0.29 across c and 0.89 along c). The first transition at that point whose mean Kane energy is 1 eV or more lies 0.27 eV higher. But absorption is strong just above that gap, so the transition across the least direct gap doesn't describe the edge.", "Up to 12 eV, the mean ε₂, smoothed by 0.1 eV, has peaks of 5.1 at 5.0 eV and 5.0 at 6.8 eV.", "The order of its spins splits polarisations that the given structure makes alike, so the spread of the onsets is unsure, and the birefringence may owe something to that order."]}, "run_times": {"this_property": ["HSE06 single point with band energies (20 atoms, 18 k-points, bands at 11 k-points, spin-polarised): 3.4 min on 16 vCPUs (Intel Xeon).", "r²SCAN+U single point with independent-particle optics (20 atoms, 108 k-points, 168 bands, k·p interpolation between the k-points, spin-polarised): 6.6 min on 16 vCPUs (Intel Xeon).", "r²SCAN+U single point with independent-particle optics (20 atoms, 108 k-points, 1 k-point for the optics, 52 empty bands, spin-polarised): 2.7 min on 16 vCPUs (Intel Xeon).", "Together these used 3.4 vCPU-hours."]}}